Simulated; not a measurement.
{"formula": "NdZn5", "space_group": "P6/mmm", "property": "electron–phonon coupling and superconductivity", "method": {"name": "Harmonic phonons and their coupling to the electrons by linear response in r²SCAN, without spin–orbit coupling, and then the isotropic Eliashberg equations, with an assumed μ* of 0.13, the conventional value (arXiv:cond-mat/9604124), which we take at the phonons' root mean square energy", "program": "our DFT code", "known_error": "In our tests on 39 superconductors it gave 0.3 to 5.5 times the measured transition temperature, and typically 1.3 times, on 20 its λ was typically 1.5 times the value inferred from experiment, and a few metals that hardly superconduct, or don't, got transitions of up to 12 K, but no crystal in those tests has 4f moments."}, "notes": ["The mesh of phonons stands for a supercell 12 Å wide. The electrons' smearing of 0.4 eV, with which the phonons were calculated, can hide a weak charge-density wave. For the sums over the Fermi surface, the phonons and their coupling were interpolated onto a much denser mesh.", "The 4f moments of Nd, which would break the pairs and could remove any transition, are left out.", "Our own script gets the gap at 0 K, which is Δ and not 2Δ, from the isotropic transition by Mitrović's fit, the coherence length from that gap, and the penetration depth from λ and the plasma energy, as means over directions for a crystal without defects.", "The remaining notes are on the crystal's structure and ground state.", "Nd is calculated as trivalent, with its 4f electrons held in the core, so their moment and levels are left out. Its PAW file is pslibrary's, regenerated with an added f projector that was set by agreement with VASP."], "caution": "The crystal's structure or ground state is in some doubt; see the notes after the results.", "values": {"electron_phonon_coupling_lambda": 0.51, "lambda_by_the_element_that_moves": {"Nd": 0.14, "Zn": 0.37}, "three_lowest_branches_share_of_lambda_percent": 44, "most_strongly_coupled_share_of_the_zone_that_gives_half_of_lambda_percent": 32, "superconducting_temperature_without_4f_moments_K": 0.87, "superconducting_temperature_at_other_mu_star_without_4f_moments_K": {"0.10": 1.5, "0.16": 0.46}, "superconducting_temperature_anisotropic_without_4f_moments_K": 1.0, "superconducting_temperature_by_mcmillans_formula_without_4f_moments_K": 1.0, "superconducting_temperature_by_allen_and_dynes_formula_without_4f_moments_K": 1.0, "superconducting_gap_without_4f_moments_meV": 0.13, "gap_spread_without_4f_moments_percent": 75, "london_penetration_depth_without_4f_moments_nm": 53, "coherence_length_without_4f_moments_nm": 690, "sommerfeld_coefficient_with_phonon_enhancement_mJ_per_K2_per_mol_of_formula_units": 6.8, "states_of_both_spins_at_fermi_level_per_eV_per_atom": 0.32, "plasma_energy_eV": 4.6, "root_mean_square_fermi_speed_1e6_m_per_s": 0.66, "coupling_weighted_logarithmic_mean_phonon_energy_meV": 11, "coupling_weighted_root_mean_square_phonon_energy_meV": 13, "lambda_times_mean_square_phonon_energy_meV2": 86, "phonon_energy_below_which_half_of_lambda_lies_meV": 11, "highest_phonon_energy_meV": 31}, "structure": {"cell": {"a": 5.352, "c": 4.166}, "sites": [["Nd", "1a", 0, 0, 0], ["Zn", "2c", "1/3", "2/3", 0], ["Zn", "3g", 0.5, 0, 0.5]], "relaxed_in": "r²SCAN", "starting_structure": "a measured one from the Crystallography Open Database"}, "ground_state": {"method": "r²SCAN", "program": "our DFT code", "energy_above_hull_meV_per_atom": 0, "magnetic_order_without_4f_moments": "none"}, "notes_on_the_results": {"notes": ["The anisotropic transition temperature is from equations that let the gap vary over the Fermi surface, and follow the density of states away from the Fermi level. At a quarter of that temperature, the middle 90% of the states at the Fermi level have gaps of 0.10 to 0.20 meV, a spread of 75% of their mean.", "With an eighth of the points on the mesh for the Fermi surface, λ comes out within 1%, and the transition within 0.1 K. The full mesh's density of states is within 3% of the converged one. The phonons' own mesh wasn't refined. The phonons were calculated directly at none of the wavevectors that would double the primitive cell, so an instability there could be missed.", "The remaining notes are on the crystal's structure and ground state.", "Learned potentials relaxed some other structures of this formula and put them higher, and DFT didn't calculate them, so one may still be lower."]}, "run_times": {"this_property": ["Our DFT code, r²SCAN single point, 2 runs (6 atoms): 6 s (150 k-points) and 9 s (972 k-points) on 4 vCPUs (Intel Xeon).", "Our DFT code, r²SCAN relaxation (6 atoms, 441 k-points, 2 steps): 8 s on 4 vCPUs (Intel Xeon).", "Our DFT code, r²SCAN DFPT electron–phonon coupling with its ground state, Boltzmann resistivity and Eliashberg equations (6 atoms, 9×9×9 k-mesh, 3×3×3 q-mesh, 20×20×20 fine k- and q-mesh): 7.6 min on 60 vCPUs (Intel Xeon).", "Together these used 7.7 vCPU-hours."]}}